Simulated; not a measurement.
{"formula": "RhPSe", "space_group": "Pca2_1", "property": "electric field gradients and quadrupole couplings", "method": {"name": "r²SCAN", "program": "dft", "known_error": "In our tests on 74 crystals, 83 quadrupole couplings of various elements lay typically 10% from the measured ones, and within 25% four times in five, though small ones can be far off."}, "notes": ["The gradients are for atoms at rest. Vzz is the tensor's principal value of largest size.", "The remaining notes are on the crystal's structure and ground state.", "The gap in r²SCAN is typically 20 to 30% too narrow, by our tests."], "structure": {"cell": {"a": 5.82, "b": 5.879, "c": 5.797}, "sites": [["Rh", "4a", 0.0156, 0.2307, 0], ["P", "4a", 0.1143, 0.1262, 0.3794], ["Se", "4a", 0.1136, 0.6414, 0.1061]], "relaxed_in": "r²SCAN", "starting_structure": "a calculated one from the Open Quantum Materials Database"}, "values": {"sites": {"Rh": {"Vzz_1e21_V_per_m2": -3.13, "asymmetry": 0.61}, "P": {"Vzz_1e21_V_per_m2": 9.47, "asymmetry": 0.04, "Vzz_axis": "towards a neighbouring Se"}, "Se": {"Vzz_1e21_V_per_m2": 17.3, "asymmetry": 0.06}}}, "ground_state": {"method": "r²SCAN", "program": "dft", "energy_above_hull_meV_per_atom": 0, "magnetic_order": "none"}, "notes_on_the_results": {"notes": ["Among the atoms of P, Vzz lies along 4 different directions.", "By Löwdin's projections, P's p orbital along the axis of Vzz holds 0.90 electrons, and the two across it 1.22 each on average. These counts move charge from anions to cations, so they compare only between sites with like neighbours, and to about 0.03 electron. In our tests such counts followed large changes of a gradient, but not always those of about 10%."]}, "run_times": {"this_property": ["r²SCAN single point with electric field gradients (12 atoms, 200 k-points): 28 s on 4 vCPUs (AMD EPYC).", "r²SCAN single point (12 atoms, 200 k-points): 29 s on 4 vCPUs (AMD EPYC).", "Together these used 3.8 vCPU-minutes."]}}